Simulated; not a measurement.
{"formula": "Mn(VO)2(PO4)2", "space_group": "P2_1/c", "property": "band gap and magnetic moments under pressure", "method": {"name": "r²SCAN+U (U = 1.7 eV on Mn and 1 eV on V), from cells of slightly less and more volume with the shape and atoms relaxed, at 0 K", "program": "dft", "known_error": "In our tests of r²SCAN on nine mostly stiff crystals without moments, the gap's dE/d ln V was on average 1.0 eV from the measured one and its dE/dP 7 meV per GPa, though a soft crystal's error per GPa can be many times that, and those tests say nothing of a magnet's slopes."}, "notes": ["The remaining notes are on the crystal's structure and ground state.", "In our tests on oxides, the gap in r²SCAN with a U missed measured ones by 0.5 eV on average, and was about as often too wide as too narrow.", "r²SCAN+U can choose the wrong magnetic order, or give one to a crystal that really has none."], "structure": {"cell": {"a": 6.334, "b": 7.453, "c": 7.42, "beta": 90.17}, "sites": [["Mn", "2a", 0, 0, 0], ["V", "4e", 0.2612, 0.2166, 0.3273], ["P", "4e", 0.2502, 0.6154, 0.1236], ["O", "4e", 0.0556, 0.7411, 0.1235], ["O", "4e", 0.2286, 0.0132, 0.7865], ["O", "4e", 0.2382, 0.1637, 0.1108], ["O", "4e", 0.2596, 0.5087, 0.9488], ["O", "4e", 0.4414, 0.7387, 0.1433]], "relaxed_in": "r²SCAN+U (U = 1.7 eV on Mn and 1 eV on V)", "starting_structure": "a guess, made by putting other elements into another crystal's structure, and relaxing or resizing it with learned potentials"}, "values": {"gap_slope_with_pressure_meV_per_GPa": -24.5, "gap_slope_with_log_volume_eV": 2.22, "least_direct_gap_slope_with_log_volume_eV": 2.3, "log_moment_slope_with_log_volume": 0.11, "hydrostatic_bulk_modulus_GPa": 90.5}, "ground_state": {"method": "r²SCAN+U", "program": "dft", "energy_above_hull_meV_per_atom": 0, "band_gap_eV": 1.73, "magnetic_order": "antiferromagnetic"}, "notes_on_the_results": {"notes": ["With 2% less and more volume (steps of 0.02 in ln V), and the shape and atoms relaxed, in the same magnetic order, the pressure changes by +1.96 and −1.66 GPa, which is a bulk modulus of 90.5 GPa. Each 1% of volume changes a by 0.12%, b by 0.25% and c by 0.63%, and the angles too.", "The r²SCAN+U gap changes by −46 meV when squeezed and by +43 meV when stretched, so dE/d ln V is 2.22 eV and dE/dP is −24.5 meV per GPa.", "The least direct gap changes by −47 meV when squeezed and by +45 meV when stretched, so its dE/d ln V is 2.30 eV and its dE/dP is −25.4 meV per GPa.", "The integral of the spin density's size, which is 0.50 μB per atom, changes by −0.23% when squeezed and by +0.20% when stretched, so d ln m/d ln V is 0.11."]}, "run_times": {"this_property": ["r²SCAN+U relaxation in a fixed cell, 9 runs (60 atoms, 54 k-points, spin-polarised): from 2.4 min (2 steps) to 6.5 min (6 steps) on 16 vCPUs (AMD EPYC), summing to 40 min.", "r²SCAN+U single point with band energies, 3 runs (60 atoms, 54 k-points, bands at 45 k-points, spin-polarised): 1.9 to 2.9 min each on 16 vCPUs (AMD EPYC), summing to 7.2 min.", "Together these used 13 vCPU-hours."]}}